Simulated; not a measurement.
{"formula": "Y4Rh", "space_group": "Pm", "property": "relaxed structure and formation energy", "method": {"name": "r²SCAN", "program": "dft", "known_error": "On alloys and other crystals with few anions or none in our tests, it missed measured formation enthalpies by 0.05 eV per atom and volumes by 1.5% on average. Its competing phases and elements may have used any of our builds. Put on one zero, their energies agreed within 0.13 meV per atom in nine of ten, but about one magnetic run in fifty ended in another state."}, "notes": ["A learned potential took the relaxation's first steps, and DFT finished it. No distortion of lower symmetry was looked for, except any that an order of spins or orbitals brings, so the crystal may be unstable against one.", "The hull is built from a list of measured and predicted phases of these elements, in the same method. Most of those were relaxed by a learned potential and then loosely by DFT, which in a few left the potential's cell as it was.", "In our tests the cohesive energies of 22 transition metals missed by 0.4 eV per atom on average, and a compound carries its elements' errors in proportion.", "The states at the Fermi level are averaged over about 0.1 eV.", "A label such as Y1 counts that element's sites, in the structure's order.", "The formation energy is relative to hcp Y (ferromagnetic in r²SCAN, unlike the real metal; the moments lower that metal by about 40 meV per Y atom) and fcc Rh.", "Our list of phases has no other structure of this formula, so none was compared."], "caution": "Some of these results are doubtful; see the notes after them.", "values": {"formation_energy_eV_per_atom": -0.389, "energy_above_hull_meV_per_atom": 27, "cohesive_energy_eV_per_atom": 4.77, "band_gap_eV": 0.0, "states_at_fermi_level_per_eV_per_atom": 0.95, "unenhanced_sommerfeld_coefficient_mJ_per_K2_per_mol_of_atoms": 2.24, "density_g_per_cm3": 5.25, "volume_Å3_per_atom": 29.02, "magnetic_order": "ferromagnetic", "kind_of_order_is_decided_in_this_method": true, "net_moment_μB_per_formula_unit": 0.91, "dimensions_of_bonding": 3, "is_polar": true, "nearest_neighbours_Å": {"Y–Rh": 2.73}, "neighbours": {"Y1 and Y2": "2 Rh at 2.73 to 2.84 Å (140 to 141° apart) and 10 Y at 3.57 to 3.80 Å", "Y3 and Y4": "1 Rh at 2.75 to 2.85 Å and 12 Y at 3.56 to 3.87 Å", "Y5": "2 Rh at 2.81 and 3.34 Å and 11 Y at 3.51 to 3.87 Å", "Y6": "2 Rh at 2.84 and 3.42 Å and 10 Y at 3.52 to 3.70 Å", "Y7": "2 Rh at 2.82 and 2.85 Å (100° apart) and 10 Y at 3.45 to 3.73 Å", "Y8": "3 Rh (1 at 2.86, 1 at 2.87 and 1 at 3.42 Å, the nearest two 98° apart) and 10 Y at 3.51 to 3.73 Å", "Rh1, Rh2 and Rh3": "8 Y (6 at 2.73 to 2.87 and 2 at 3.34 to 3.42 Å)"}, "lowest_mixture_of_other_formulas": [{"formula": "Y3Rh", "space_group": "Pnma", "share_of_atoms": 0.8, "formation_energy_eV_per_atom": -0.52, "structure_is_from": "the Materials Project"}, {"formula": "Y", "share_of_atoms": 0.2}], "energy_above_that_mixture_meV_per_atom": 27}, "structure": {"cell": {"a": 6.372, "b": 9.659, "c": 7.073, "beta": 90.05}, "sites": [["Y", "1a", 0, 0, 0], ["Y", "1a", 0.2124, 0, 0.4984], ["Y", "1b", 0.502, 0.5, 0.57], ["Y", "1b", 0.7012, 0.5, 0.0828], ["Y", "2c", 0.0169, 0.3136, 0.7111], ["Y", "2c", 0.1817, 0.3176, 0.2131], ["Y", "2c", 0.5335, 0.1787, 0.8619], ["Y", "2c", 0.6787, 0.1855, 0.3609], ["Rh", "1a", 0.4099, 0, 0.1565], ["Rh", "1a", 0.8045, 0, 0.6544], ["Rh", "1b", 0.9169, 0.5, 0.4193]], "relaxed_in": "r²SCAN", "before_relaxation": {"source": "a guess, made by putting other elements into another crystal's structure, and relaxing or resizing it with learned potentials", "space_group": "Pm", "cell": {"a": 6.331, "b": 9.686, "c": 7.041, "beta": 90.09}, "sites": [["Y", "1a", 0, 0, 0], ["Y", "1a", 0.2137, 0, 0.4972], ["Y", "1b", 0.4951, 0.5, 0.5731], ["Y", "1b", 0.6969, 0.5, 0.0795], ["Y", "2c", 0.0224, 0.315, 0.7143], ["Y", "2c", 0.1831, 0.3172, 0.2137], ["Y", "2c", 0.5345, 0.1787, 0.856], ["Y", "2c", 0.6807, 0.1857, 0.3558], ["Rh", "1a", 0.4105, 0, 0.15], ["Rh", "1a", 0.8054, 0, 0.6497], ["Rh", "1b", 0.9179, 0.5, 0.4242]]}}, "notes_on_the_results": {"notes": ["The relaxed crystal is itself among the listed phases, one built by analogy with a form of Nd₄Rh.", "DFT often gives a metal weak moments that the real one lacks, so this one's may not be real."]}, "run_times": {"relaxation_and_ground_state": ["The learned potential PET-MAD, first guess at the structure, which DFT may not use (15 atoms): 13 s on 4 vCPUs (AMD EPYC).", "r²SCAN single point, 2 runs (15 atoms): 25 s (72 k-points, light settings) and 62 s (24 k-points, spin-polarised) on 4 vCPUs (AMD EPYC).", "r²SCAN single point, 12 runs (15 atoms): from 31 s to 3.4 min (both of those: 72 k-points, spin-polarised, light settings) on 16 vCPUs, summing to 15 min.", "r²SCAN relaxation, 2 runs (15 atoms, 96 k-points): 44 s (6 steps) and 2.9 min (spin-polarised, 5 steps) on 16 vCPUs.", "r²SCAN single point with band energies (15 atoms, 224 k-points, bands at 174 k-points, spin-polarised): 3.1 min on 16 vCPUs (AMD EPYC).", "Together these used 5.8 vCPU-hours."]}}